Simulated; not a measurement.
{"formula": "Cd3SiO5", "space_group": "P4/nmm", "property": "point defect", "of": {"defect": "Cl on O's site", "site": ["O", "2c", 0.25, 0.25, 0.8938]}, "method": {"name": "HSE06 supercell at one k-point, with the atoms held where r²SCAN left them after a search in PBEsol, and corrected for its size", "program": "VASP 6.6.1, with our DFT code for the band gap and the permittivities, and pydefect 0.10.1 for the correction"}, "notes": ["Charges from +1 to −1 were calculated, in a supercell of 72 atoms whose images lie 10.0 Å apart. There, at one mean-value k-point, away from Γ, VASP relaxed eleven defect structures with PBEsol, and then, with r²SCAN, the best at each charge that the defect held. A relaxation stops, often at its first step in the second functional, once it is predicted to gain under 4 meV more in the first or 8 meV in the second, and that gain is counted. One that runs out of steps may have up to 50 meV left. The size correction (after Kumagai and Oba) uses a static permittivity of 9.4 to 19.2 by axis. Of two sites it is on the one that is lowest at a charge of +1, by 2.90 eV in PBEsol. Its other charges were started only there, and on another site its levels may differ.", "Only the nearest neighbours are listed, so longer bonds may be left out.", "The remaining notes are on the crystal's structure and ground state.", "The gap of an oxide of Zn, Cd, In or tetravalent Sn in r²SCAN is often half the real one."], "caution": "Some of these results are doubtful; see the notes after them.", "values": {"host_band_gap_eV": 2.52, "stable_charges": [1, 0], "further_charges_may_be_stable": true, "transition_levels": [{"charges": "+1/0", "above_valence_band_eV": 2.5, "below_conduction_band_eV": 0.02, "kind": "shallow donor"}]}, "structure": {"origin_choice": 2, "cell": {"a": 6.827, "c": 4.997}, "sites": [["Cd", "2c", 0.25, 0.25, 0.4647], ["Cd", "4d", 0, 0, 0], ["Si", "2b", 0.75, 0.25, 0.5], ["O", "2c", 0.25, 0.25, 0.8938], ["O", "8i", 0.25, 0.5607, 0.3008]], "relaxed_in": "r²SCAN", "starting_structure": "a calculated one from the Materials Project"}, "ground_state": {"method": "r²SCAN", "program": "our DFT code", "energy_above_hull_meV_per_atom": 1, "magnetic_order": "none"}, "notes_on_the_results": {"notes": ["VASP then ran HSE06 on two of the defect's structures and on the perfect cell, with the atoms held. Those are the states that were stable in r²SCAN or might become so, and the hybrid hasn't tested any other charge. The valence-band top is the perfect cell's highest level, moved by r²SCAN's step from its k-point to the true top, and the gap of 2.5 eV is HSE06's by our DFT code.", "As the Fermi level rises through the gap, the defect's charge goes from +1 to 0. (+1/0) is shallow: no deeper state of its electron was found, and a hydrogen-like model with a calculated band mass of 0.28 free-electron masses binds it by roughly 0.017 eV. No negative state was found to be stable in the gap.", "Counting from the valence-band top, the study from r²SCAN's energies, in the same gap, has (+1/0) shallow, about 0.017 eV from the conduction-band bottom by a hydrogen-like model.", "At a charge of +1, it has 5 Cd at 2.44 to 2.77 Å, where O had 5 Cd at 2.14 to 2.47 Å.", "In HSE06 some of the charge is in a band at a charge of 0, so that state is left out.", "At a charge of −1 the extra electrons spread widely from each of the search's usual starting structures that settled in PBEsol, whose conduction band lies too low. So four distorted starting structures were relaxed again at a k-point where that band lies 1.10 eV higher. None gave a settled structure with those electrons localised in the gap. A DX centre isn't ruled out.", "These further numbers aren't settled. A state at a charge of 0 isn't counted, since some of the charge is in a band. If it is counted, then by HSE06's own states, at +1 and 0, (+1/0) lies 0.50 eV inside the conduction band. The energy of so spread an electron depends on the cell. At its one k-point, the perfect crystal's lowest empty level lies 0.76 eV above the conduction-band bottom, and the electron gains up to 0.14 eV by exchange with itself.", "A shallow level's depth isn't the hybrid's own, since the model takes its mass and permittivity from the study in r²SCAN. HSE06 often makes so wide a gap too narrow, by a few tenths of an eV or, in the widest, by over 2 eV, so levels may lie further from one edge or both than is given, and one just inside the true gap may be missed."], "on_the_method": {"known_error": "Twenty donors' levels were 0.13 eV from measured ones on average, but the eight deeper than 0.1 eV were 0.3 off and the worst 1.2."}}, "run_times": {"this_property": ["Our DFT code, r²SCAN single point (18 atoms, 48 k-points): 8 s on 4 vCPUs (Intel Xeon 6975P-C).", "Our DFT code, HSE06 single point with band energies (18 atoms, 54 k-points, bands at 1 k-point): 34 s on 16 vCPUs (AMD EPYC).", "Our DFT code, r²SCAN single point with band energies (18 atoms, 108 k-points, bands at 4 k-points): 18 s on 4 vCPUs (AMD EPYC).", "Our DFT code, r²SCAN DFPT Γ-point phonons, permittivity and Born charges with their ground state (18 atoms, 72 k-points, further k-points of its own for the field's response): 83 s on 16 vCPUs (AMD EPYC).", "pydefect, finite-size charge corrections, 11 runs: 2 to 3 s each on 4 vCPUs (AMD EPYC), summing to 32 s.", "Its runs, timed or not, include those on the perfect crystal, and the semilocal search for the defect's structures."]}}